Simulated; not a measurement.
{"formula": "Ni7Ir", "space_group": "Fm-3m", "property": "pair of antisites", "of": {"defect": "Ir and Ni on each other's sites", "charge": 0}, "method": {"name": "r²SCAN supercell, relaxed in a fixed cell", "program": "dft", "known_error": "It wasn't checked against measurement; in our tests larger cells changed it by up to 0.52 eV, and may change it by more where the two atoms aren't neighbours or leave their sites."}, "notes": ["Two nearby atoms of unlike elements, from among Ir and Ni, were exchanged in a ferromagnetic supercell of 64 atoms that repeats every 10.0 Å, and all atoms were relaxed in the fixed cell.", "An element's sites are numbered in the order in which the structure lists them.", "The values leave out spin–orbit coupling.", "The remaining notes are on the crystal's structure and ground state.", "r²SCAN can give a metal moments that are too large, or that the real one lacks, and can choose the wrong order."], "values": {"energy_to_exchange_two_nearby_atoms_eV": -0.14}, "structure": {"cell": {"a": 7.093}, "sites": [["Ni", "4a", 0, 0, 0], ["Ni", "24d", 0, 0.25, 0.25], ["Ir", "4b", 0.5, 0.5, 0.5]], "relaxed_in": "r²SCAN", "starting_structure": "a calculated one from the Alexandria database"}, "ground_state": {"method": "r²SCAN", "program": "dft", "energy_above_hull_meV_per_atom": 16, "magnetic_order": "ferromagnetic"}, "notes_on_the_results": {"notes": ["The cheapest pair is Ir–Ni2 (2.51 Å), whose exchange takes −0.14 eV. Since that is below zero, the crystal is lower with some atoms exchanged than in this order.", "The mean distance to the atoms that were nearest to each site goes from 2.51 to 2.48 Å with Ni on Ir's site (1 Ir and 11 Ni) and from 2.51 to 2.53 Å with Ir on Ni2's site (11 Ni and 1 Ir).", "The exchanged atoms' moments: Ni +0.6 μB, against +0.8 on its own site; Ir +0.6 μB, against +0.6 on its own site. Each is counted in a sphere whose size follows the atom's shortest bond, so part of a change can come from that. It changes the crystal's net moment by −0.75 μB.", "A learned potential (PET-OMat) gave DFT its first guesses, and found no other low minimum by pushing the atoms around this pair, leaving aside any in which it goes back. Also relaxed: Ir–Ni1 (3.55 Å), 0.23 eV higher. That comparison is only on the relaxation's coarser k-points."]}, "run_times": {"this_property": ["The learned potential PET-OMat, relaxations of a supercell with an antisite pair (64 atoms, 2 defect positions): 37 s on 16 vCPUs (AMD EPYC).", "r²SCAN relaxation in a fixed cell, 3 runs (64 atoms, 3×3×3 k-mesh, spin-polarised, 4 steps): 79 s to 2.5 min each on 16 vCPUs (AMD EPYC), summing to 5.8 min.", "r²SCAN single point, 5 runs (64 atoms, spin-polarised): from 65 s (3×3×3 k-mesh) to 9.8 min (6×6×6 k-mesh) on 16 vCPUs (AMD EPYC), summing to 16 min.", "r²SCAN single point, 2 runs (8 atoms, spin-polarised): 8 s (6×6×6 k-mesh) and 17 s (12×12×12 k-mesh) on 4 vCPUs (AMD EPYC).", "Together these used 5.9 vCPU-hours.", "Its runs, timed or not, include those on the perfect crystal."]}}